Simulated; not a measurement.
{"formula": "Fe3Co2Ir", "space_group": "Cmmm", "property": "Bader charges", "method": {"name": "r²SCAN, with Bader's analysis of the density", "program": "our DFT code", "known_error": "In our tests on over 100 crystals, our DFT code's and VASP's mean charges of an element differed by 0.01 e in the median, and by about 0.3 e at most, in perchlorates, where our DFT code's match a calculation with all the electrons."}, "notes": ["Sites are numbered by element in the order of the structure's list, and are given only where an element's atoms differ by 0.05 e or more.", "A Bader charge is not an oxidation state: in a salt it's usually smaller, and in an alloy it also counts how the atoms share the space.", "Our own script averages the atoms' charges, and gives any maximum of the density on a bond between two like atoms of a non-metal or metalloid to those atoms.", "Electrons between the atoms, as in an electride, count as an atom's unless the density has a maximum there.", "The values leave out spin–orbit coupling.", "The remaining notes are on the crystal's structure and ground state.", "r²SCAN puts the magnetic metals Cr, Fe and Co too low in energy beside many of their compounds, so one that has been made can seem unstable, most of all where that element is among its competing phases.", "The magnetic orders were compared without spin–orbit coupling, which is strong on Ir, and can change which is lowest.", "r²SCAN can give a metal moments that are too large, or that the real one lacks, and can choose the wrong order."], "values": {"mean_charges_e": {"Fe": 0.46, "Co": -0.15, "Ir": -1.09}, "charges_of_unlike_sites_e": {"Co1": -0.29, "Co2": 0.01, "Co3": -0.16}, "mean_basin_volumes_Å3": {"Fe": 10.5, "Co": 11.9, "Ir": 18.1}}, "structure": {"cell": {"a": 4.103, "b": 12.302, "c": 5.819}, "sites": [["Fe", "4k", 0, 0, 0.2421], ["Fe", "8n", 0, 0.3367, 0.2369], ["Co", "2b", 0.5, 0, 0], ["Co", "2c", 0.5, 0, 0.5], ["Co", "4i", 0, 0.1665, 0], ["Ir", "4j", 0, 0.1667, 0.5]], "relaxed_in": "r²SCAN", "starting_structure": "a calculated one from the Alexandria database"}, "ground_state": {"method": "r²SCAN", "program": "our DFT code", "energy_above_hull_meV_per_atom": 16, "magnetic_order": "ferromagnetic"}, "run_times": {"this_property": ["Our DFT code, r²SCAN single point with Bader charges (12 atoms, 576 k-points, spin-polarised): 91 s on 16 vCPUs (Intel Xeon)."]}}